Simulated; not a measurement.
{"formula": "Ba2Pd4SnBi3", "space_group": "P-4m2", "property": "optical response and colour of a metal", "method": {"name": "r²SCAN+rVV10", "program": "dft", "known_error": "In our tests on 21 metals, its reflectance near 633 nm missed the measured one by 4 percentage points in the median, but by 19 to 28 in copper, TiN and AuAl₂, and in an earlier test by 38 in VN."}, "notes": ["The spectrum is that of independent particles, without local fields or spin–orbit coupling. The free electrons' damping isn't calculated, but taken as 0.1 eV. The transitions between bands are smeared by 0.1 eV, and their lifetimes, which would smooth peaks and dips, are left out.", "A reflectance is a flat surface's at normal incidence, and the colour is that of its mirror reflection in daylight. They and ε are means over polarisations. The film is free-standing and has that mean ε, and the sunlight is AM1.5G. The sphere is far smaller than the wavelength, and a value for a range is a mean over photon energy. The dip is the lowest clear local minimum from 390 to 750 nm, and its place is only rough.", "The lowest plasmon is taken as the first energy at which ε₁ rises through zero with an ε₂ under 2, or under 5 if that zero is sharp. The strongest peak of energy loss can lie far higher. Over 8 eV ε₁ often grazes zero, so the plasmon can be many eV wide, and another zero could have counted. Its energy hasn't been tested against measurement."], "values": {"unscreened_plasma_energy_of_free_electrons_eV": 4.15, "least_unscreened_plasma_energy_over_polarisations_eV": 2.39, "polarisation_of_plasmon_and_onset": "across c", "lowest_plasmon_eV": 10.81, "interband_onset_eV": null, "reflectance_percent": {"450 nm": 33, "550 nm": 42, "633 nm": 59, "650 nm": 60}, "permittivity_at_633_nm": {"ε1": -5.8, "ε2": 7.6}, "dip_in_reflectance": {"wavelength_nm": 500, "reflectance_percent": 24}, "interband_ε2": {"0.5 eV": 70, "0.75 eV": 35, "1 eV": 24, "1.25 eV": 20, "1.5 eV": 14, "2 eV": 7.0, "3 eV": 8.6, "5 eV": 6.8}, "plasmonic_quality_−ε1/ε2_at_633_nm": 0.76, "colour_CIELAB": {"L*": 71, "a*": 16, "b*": 14, "C*": 21}, "sunlight_absorbed_by_an_opaque_piece_percent": 42, "daylight_through_a_10_nm_film_percent": 56, "width_of_hyperbolic_range_eV": 0.0, "absorption_of_a_small_sphere_in_water_um2_per_um3": {"400 to 700 nm": 27, "700 to 1350 nm": 7.0}, "mean_interband_ε2_from_800_to_2500_nm": 29}, "structure": {"cell": {"a": 4.832, "c": 10.932}, "sites": [["Ba", "2g", 0, 0.5, 0.2438], ["Pd", "1a", 0, 0, 0], ["Pd", "1b", 0.5, 0.5, 0], ["Pd", "2g", 0, 0.5, 0.6223], ["Sn", "1c", 0.5, 0.5, 0.5], ["Bi", "1d", 0, 0, 0.5], ["Bi", "2g", 0, 0.5, 0.8759]], "relaxed_in": "r²SCAN+rVV10", "starting_structure": "a calculated one from the Alexandria database"}, "ground_state": {"method": "r²SCAN+rVV10", "program": "dft", "energy_above_hull_meV_per_atom": 29, "magnetic_order": "none"}, "notes_on_the_results": {"notes": ["The free electrons' plasma energy is 4.15 eV (4.8 across c and 2.4 along c). The plasmon is given for light polarised across c, where the crystal conducts best. That polarisation's ε₁ first rises through zero at 2.38 eV, but with an ε₂ of 5.3 that is too damped to count as a plasmon. The lowest zero that is sharp, or has little loss, is the plasmon at 10.81 eV. By axis, the lowest plasmons are: none under 8 eV (a zero at 2.38 eV is too damped) across c and 2.38 eV (a zero at 0.18 eV is too damped) along c.", "Up to 8 eV, the mean ε₂ of the transitions between bands has a local peak of 8.6 at 3.0 eV. For light polarised across c, the ε₂ of the transitions between bands is already over 1 at 0.3 eV, the lowest energy that is looked at, so no onset is given. A clear window, in which it stays under 1 just above the plasmon, is looked for only where the plasmon lies under 5 eV.", "At 633 nm, depending on the polarisation, it reflects 57% across c and 63% along c, a contrast of 7 points by the unrounded values.", "Between 0.5 and 5 eV, a small sphere of it in water absorbs with its most prominent peak at 2.24 eV, where its cross-section for each volume is 43 μm² per μm³ and ε is −2.3 + 4.1i. By 5 eV that cross-section has risen further, to 62. The sphere's plasmon needs ε₁ near −3.5 and a small ε₂.", "From 6.12 eV to 6.65 eV, ε₁ is negative for one polarisation and positive for another, and that is the widest of several such stretches. But to count as hyperbolic it has to be larger in size than ε₂ in both, and no such range is 0.05 eV wide. Within that stretch it comes nearest at 6.53 eV, where ε is −0.85 + 6.2i across c and 0.83 + 6.0i along c."]}, "run_times": {"this_property": ["r²SCAN+rVV10 single point with independent-particle optics (10 atoms, 256 k-points, 128-point k-mesh for the optics, 179 bands, k·p interpolation between the k-points): 2.8 min on 4 vCPUs (AMD EPYC)."]}}